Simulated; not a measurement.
{"title": "The residual resistivity of Ni3Al (L12) with Ni on sites of Al, 2.9 for each 100 of all its sites, which is 12% of its Al sites", "composition, at.%": {"Al": 22.1, "Ni": 77.9}, "the perfect crystal": "Ni3Al (L12), Pm-3m (221)", "series": ["The residual resistivity of Ni3Al (L12) with Ni on sites of Al", "The residual resistivity of Ni3Al (L12) with defects, about 3 for each 100 of all the crystal's sites", "The residual resistivity of aluminides with the other element on sites of Al, about 3 for each 100 of all the crystal's sites"], "method": "The Kubo–Greenwood formula, summed by our own script on the levels and velocities of plane-wave PAW DFT in VASP 6.6.1, in PBEsol, r²SCAN and LDA, all on structures that PBEsol relaxed at 400 eV on 2×2×2 k-points. Each method has one self-consistent run on each cell, on 8 other inequivalent k-points, at 400 eV, with a Gaussian smearing of 0.1 eV and the PBE PAW datasets Al and Ni. The moments are collinear and began parallel, but were free to turn over, and no other magnetic order was tried. Each spin's resistivity is fitted alone, and the two are combined in parallel, as if no spin flipped. PBEsol comes first, since r²SCAN tends to overestimate metals' moments. Since weak moments are easily lost, each run's charge first settled without spin, and moments of 0.4 μB on each Ni then had 20 steps of plain mixing, before Pulay's. The atoms' relaxation lacked that care, and may have had smaller moments or none. A periodic cell conducts perfectly by itself, so each one's conductivity, as a mean over directions, was summed with an added scattering rate η of 0.1 to 0.5 eV (a Lorentzian's half width), and fitted to 1/(ρ + aη) + cη. The result is the cells' mean ρ, and the extrapolation is our own. The atoms are at rest, so it leaves out phonons, as well as grain boundaries, surfaces, spin–orbit coupling and localisation beyond the cell.", "structures found by": "Three supercells of different shapes each had 52 Al and 156 Ni sites. In each, 6 random Al atoms were replaced by Ni. Each cell was shaken and relaxed on the learned potential PET-MAD, and PBEsol then relaxed its atoms and its cell. The disorder is frozen in, and wasn't annealed. We didn't calculate whether the crystal would hold so much, or would hold it in this form, so a real film may instead have other defects, clusters or a second phase.", "our tests": "We compared about 680 of our results with about 3 defects for each 100 sites, in PBEsol, with the dilute limit by another method and program, which they needn't match exactly. In hosts with ample carriers, about 530 defects with no spin gave a median of 0.99 times that limit, with four fifths between 0.78 and 1.22 times, and all between 0.3 and 2.5. Another 70 weak scatterers, whose limit is under 5 µΩ·cm, gave 0.8 to 2.3 times, and 34 that were run with spin 0.2 to 1.9. In semimetals and other hosts with few carriers, 46 gave 0.1 to 3.3 times. That leaves out the cases that we call unresolved and ten whose guests lay in another place, and no larger amount was compared. The functionals share these errors, so their spread is no bound on them.", "lab check": "This method narrowly passed its lab check on crystals. r²SCAN (or PBEsol, for three with moments) was off by a factor of 1.32 on average, where our limit for passing is 1.35, against the measured residual resistivities of 21 crystals with 2 to 26% of vacancies or solutes. It gave 0.6 to 1.3 times the measured value, but 3.5 times for one nitride whose perfect crystal is unstable. It put in the right order all ten pairs that differ only in amount, and whose measured values differ by over 20%. None had interstitials or exchanged atoms, and none was of NiAl, TiN, Ru, Mo, Rh or Ir.", "doubts": ["Its moments began parallel, and its electrons' spins never flip. Unaligned moments or spin–orbit coupling could raise the value. r²SCAN tends to overestimate metals' moments.", "Some of these results are doubtful; see the notes after them."], "the methods' range, as % of their mean": 71, "the first cell": {"vectors, Å": [[0.001, -10.54, -7.026], [0.0, -7.026, 10.537], [-14.014, 0.0, 0.0]], "atoms, Å": [["Al", -10.51, -14.06, 0.0], ["Al", -10.51, -10.53, -3.52], ["Al", -10.51, -10.54, 0.0], ["Al", -10.52, -10.53, 3.51], ["Al", -10.51, -10.54, 7.02], ["Al", -10.51, -7.03, -3.5], ["Al", -10.5, -7.02, 0.01], ["Al", -10.51, -7.03, 3.51], ["Al", -10.5, -7.02, 7.02], ["Al", -10.51, -3.52, -0.01], ["Al", -10.51, -0.01, 0.0], ["Al", -7.01, -14.05, -0.01], ["Al", -7.01, -10.54, -3.52], ["Al", -7.01, -10.54, -0.01], ["Al", -7.01, -10.54, 7.03], ["Al", -7.01, -7.03, -3.51], ["Al", -7.01, -7.03, 0.01], ["Al", -7.01, -7.01, 3.51], ["Al", -7.01, -7.03, 7.02], ["Al", -7.01, -3.52, 0.01], ["Al", -7.0, -3.51, 3.51], ["Al", -7.01, -0.01, 0.0], ["Al", -3.5, -14.05, 0.0], ["Al", -3.5, -14.05, 3.51], ["Al", -3.5, -10.54, -3.51], ["Al", -3.5, -10.53, 0.0], ["Al", -3.5, -10.54, 3.51], ["Al", -3.5, -10.54, 7.02], ["Al", -3.5, -7.03, -3.51], ["Al", -3.51, -7.03, 0.0], ["Al", -3.5, -7.03, 3.52], ["Al", -3.51, -7.03, 7.03], ["Al", -3.5, -3.52, 0.0], ["Al", -3.5, -3.51, 3.51], ["Al", -3.5, -7.02, 10.53], ["Al", -14.01, -14.05, 0.0], ["Al", -0.01, -14.06, 3.5], ["Al", -14.01, -10.54, -3.51], ["Al", -14.01, -10.54, 0.0], ["Al", -14.01, -10.54, 3.51], ["Al", -14.01, -10.55, 7.02], ["Al", -14.01, -7.03, -3.53], ["Al", -14.01, -7.02, 3.52], ["Al", -14.01, -3.5, 0.0], ["Al", -0.01, -3.52, 3.52], ["Al", -14.01, -10.53, -7.02], ["Ni", -10.51, -12.32, 1.78], ["Ni", -8.75, -14.05, 1.79], ["Ni", -8.76, -12.3, 0.0], ["Ni", -10.5, -14.05, 3.51], ["Ni", -10.51, -12.32, 5.24], ["Ni", -8.75, -14.05, 5.23], ["Ni", -8.75, -12.31, 3.51], ["Ni", -10.5, -8.78, -1.75], ["Ni", -8.76, -10.54, -1.76], ["Ni", -8.76, -8.77, -3.52], ["Ni", -10.51, -8.78, 1.76], ["Ni", -8.74, -10.54, 1.78], ["Ni", -8.75, -8.79, 0.01], ["Ni", -10.51, -8.78, 5.27], ["Ni", -8.74, -10.54, 5.25], ["Ni", -8.74, -8.8, 3.51], ["Ni", -10.51, -8.78, 8.77], ["Ni", -8.76, -3.52, -1.76], ["Ni", -8.75, -8.79, 7.02], ["Ni", -10.51, -5.27, -1.76], ["Ni", -8.76, -7.03, -1.75], ["Ni", -8.76, -5.28, -3.52], ["Ni", -10.52, -5.26, 1.77], ["Ni", -8.76, -7.02, 1.77], ["Ni", -8.77, -5.27, 0.01], ["Ni", -10.51, -5.25, 5.25], ["Ni", -8.76, -7.02, 5.27], ["Ni", -8.78, -5.25, 3.51], ["Ni", -10.5, -15.79, 1.78], ["Ni", -8.76, -7.03, 8.78], ["Ni", -8.76, -5.26, 7.03], ["Ni", -10.52, -1.77, 1.77], ["Ni", -8.78, -3.52, 1.78], ["Ni", -8.77, -1.76, -0.01], ["Ni", -10.52, -3.52, 3.51], ["Ni", -10.51, -12.31, -1.77], ["Ni", -8.78, -3.51, 5.25], ["Ni", -8.78, -12.31, -3.52], ["Ni", -10.51, -8.76, -5.29], ["Ni", -8.76, -10.54, -5.28], ["Ni", -8.76, -15.78, 3.51], ["Ni", -7.01, -12.3, 1.79], ["Ni", -5.28, -14.05, 1.78], ["Ni", -5.27, -12.29, 0.0], ["Ni", -7.01, -14.05, 3.51], ["Ni", -7.01, -12.3, 5.23], ["Ni", -5.28, -14.05, 5.24], ["Ni", -5.29, -12.3, 3.51], ["Ni", -7.01, -8.79, -1.76], ["Ni", -5.26, -10.54, -1.76], ["Ni", -5.26, -8.78, -3.52], ["Ni", -7.01, -8.8, 1.78], ["Ni", -5.28, -10.54, 1.78], ["Ni", -5.26, -8.79, 0.01], ["Ni", -7.01, -10.55, 3.51], ["Ni", -7.01, -8.8, 5.25], ["Ni", -5.28, -10.54, 5.24], ["Ni", -5.28, -8.8, 3.51], ["Ni", -7.01, -8.79, 8.78], ["Ni", -5.25, -3.52, -1.76], ["Ni", -5.26, -8.79, 7.02], ["Ni", -7.01, -5.27, -1.76], ["Ni", -5.26, -7.03, -1.76], ["Ni", -5.26, -12.3, 7.02], ["Ni", -7.01, -5.26, 1.77], ["Ni", -5.26, -7.03, 1.76], ["Ni", -5.25, -5.27, 0.0], ["Ni", -7.01, -5.26, 5.27], ["Ni", -5.26, -7.02, 5.27], ["Ni", -5.25, -5.26, 3.52], ["Ni", -7.01, -15.79, 1.78], ["Ni", -5.26, -7.03, 8.78], ["Ni", -5.27, -5.27, 7.03], ["Ni", -7.01, -1.76, 1.76], ["Ni", -5.25, -3.51, 1.76], ["Ni", -5.26, -1.76, 0.0], ["Ni", -7.01, -12.3, -1.76], ["Ni", -5.26, -14.05, -1.75], ["Ni", -5.25, -12.29, -3.52], ["Ni", -7.01, -8.76, -5.3], ["Ni", -5.26, -10.54, -5.28], ["Ni", -5.28, -15.79, 3.51], ["Ni", -3.5, -12.29, 1.76], ["Ni", -1.75, -14.05, 1.75], ["Ni", -1.75, -12.29, 0.0], ["Ni", -3.5, -12.3, 5.26], ["Ni", -1.75, -14.05, 5.26], ["Ni", -1.75, -12.3, 3.51], ["Ni", -3.51, -8.78, -1.75], ["Ni", -1.75, -10.54, -1.75], ["Ni", -1.75, -8.78, -3.52], ["Ni", -3.5, -8.78, 1.76], ["Ni", -1.75, -10.54, 1.75], ["Ni", -1.73, -8.76, 0.0], ["Ni", -3.5, -8.79, 5.27], ["Ni", -1.75, -10.54, 5.27], ["Ni", -1.74, -8.78, 3.51], ["Ni", -3.5, -8.78, 8.78], ["Ni", -1.74, -3.51, -1.76], ["Ni", -1.73, -8.77, 7.03], ["Ni", -3.5, -5.27, -1.76], ["Ni", -1.73, -7.03, -1.74], ["Ni", -1.75, -12.3, 7.02], ["Ni", -3.5, -5.28, 1.76], ["Ni", -1.73, -7.03, 1.74], ["Ni", -1.73, -5.29, 0.0], ["Ni", -3.5, -5.27, 5.28], ["Ni", -1.73, -7.03, 5.29], ["Ni", -1.74, -5.28, 3.52], ["Ni", -3.51, -15.81, 1.75], ["Ni", -1.73, -7.02, 8.76], ["Ni", -1.73, -5.29, 7.03], ["Ni", -3.5, -1.75, 1.75], ["Ni", -1.74, -3.51, 1.75], ["Ni", -1.74, -1.75, 0.0], ["Ni", -3.5, -12.3, -1.75], ["Ni", -1.75, -14.06, -1.75], ["Ni", -1.75, -12.3, -3.51], ["Ni", -3.5, -8.78, -5.28], ["Ni", -1.75, -10.54, -5.27], ["Ni", -1.75, -15.81, 3.51], ["Ni", -14.01, -12.3, 1.76], ["Ni", -12.24, -14.05, 1.78], ["Ni", -12.25, -12.3, 0.01], ["Ni", 0.0, -12.3, 5.26], ["Ni", -12.24, -14.05, 5.24], ["Ni", -12.24, -12.31, 3.51], ["Ni", -14.01, -8.76, -1.74], ["Ni", -12.26, -10.54, -1.75], ["Ni", -12.25, -8.77, -3.51], ["Ni", -14.01, -8.76, 1.74], ["Ni", -12.26, -10.54, 1.76], ["Ni", -12.28, -8.76, 0.0], ["Ni", -14.01, -8.76, 5.29], ["Ni", -12.26, -10.54, 5.27], ["Ni", -12.27, -8.78, 3.51], ["Ni", -14.01, -8.76, 8.76], ["Ni", -12.27, -3.51, -1.76], ["Ni", -12.28, -8.77, 7.02], ["Ni", -14.01, -5.29, -1.74], ["Ni", -12.28, -7.03, -1.74], ["Ni", -12.26, -12.31, 7.02], ["Ni", -14.01, -7.02, 0.0], ["Ni", -14.01, -5.28, 1.74], ["Ni", -12.28, -7.03, 1.74], ["Ni", -12.28, -5.28, 0.0], ["Ni", -14.01, -5.29, 5.29], ["Ni", -12.28, -7.03, 5.29], ["Ni", -12.25, -5.26, 3.52], ["Ni", -14.01, -7.02, 7.03], ["Ni", -14.01, -15.83, 1.74], ["Ni", -12.27, -7.02, 8.76], ["Ni", -12.27, -5.28, 7.03], ["Ni", -14.01, -1.76, 1.76], ["Ni", -12.25, -3.51, 1.77], ["Ni", -12.26, -1.76, 0.0], ["Ni", -14.01, -12.3, -1.75], ["Ni", -12.24, -3.51, 5.25], ["Ni", -12.24, -12.32, -3.51], ["Ni", -14.01, -8.78, -5.27], ["Ni", -12.25, -10.53, -5.27], ["Ni", -12.25, -15.8, 3.51]]}, "notes_on_the_results": {"doubts": ["In PBEsol, r²SCAN and LDA a higher range of η moves the value by over 20%.", "In r²SCAN the value may be too high, since it would fall by over 15% if each spin's were taken less the perfect crystal's, which should be zero.", "The perfect crystal should give zero, but gives 2.1 µΩ·cm in r²SCAN and 4.2 µΩ·cm in LDA, as the fit can take low transitions between a crystal's own bands for scattering. This value may be too high by about as much.", "The methods differ by over 30%.", "Any ferromagnetism of this crystal is weak, depends on the functional, and may not be the real crystal's."]}, "run_times": ["relaxations with the learned potential PET-MAD, and not DFT, 4 runs (208 atoms): 27 to 33 s each on 4 vCPUs (AMD EPYC, Intel Xeon).", "PBEsol test for moments, in VASP, 4 runs (208 atoms): 2,523 to 5,098 s each on 32 vCPUs (AMD EPYC).", "PBEsol relaxation, in VASP, 4 runs (208 atoms): 1,809 to 11,425 s each on 32 vCPUs (Intel Xeon).", "r²SCAN single point with optical matrix elements, in VASP, 6 runs (208 atoms): 12,082 to 16,783 s each on 32 vCPUs (AMD EPYC, Intel Xeon).", "PBEsol single point with optical matrix elements, in VASP, 6 runs (208 atoms): 6,521 to 10,419 s each on 32 vCPUs (AMD EPYC, Intel Xeon).", "LDA single point with optical matrix elements, in VASP, 6 runs (208 atoms): 4,674 to 12,901 s each on 32 vCPUs (AMD EPYC, Intel Xeon)."]}